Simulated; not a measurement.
{"formula": "Ag3BO3", "space_group": "R-3c", "property": "infrared spectrum", "method": {"name": "r²SCAN, from the harmonic vibrations at Γ and the Born charges", "program": "dft", "known_error": "In our tests of r²SCAN on 200 measured infrared and Raman lines of 41 crystals, half of the frequencies were within 1.6% and nine in ten within 7%, soft ones worst, but no intensity was compared with a measurement."}, "notes": ["By symmetry, the optical modes are 7A1g + 14Eg, seen in Raman spectra alone; 6A2u + 13Eu, seen in infrared spectra alone; and 7A1u + 7A2g, seen in neither.", "Only a few kinds of bond are examined in naming a mode's motion, so it may also stretch others.", "The lines are at their harmonic, transverse frequencies. Stability away from Γ wasn't calculated. Intensities are areas, averaged over directions and for a mole of the formula as it's written. A relative one has the largest as 100, and is null where symmetry forbids the line. Brackets give the direction of the field that is absorbed. Only the main shares of the kinetic energy are given.", "The remaining notes are on the crystal's structure and ground state.", "r²SCAN puts Cu's and Ag's filled d levels too high, so such a compound's gap is typically 0.8 to 1.5 eV too narrow, and can close."], "values": {"infrared_active_lines": 19, "strongest_line_cm-1": 1220, "its_intensity_km_per_mol": 2315, "total_intensity_km_per_mol": 4023, "highest_polar_longitudinal_frequency_cm-1": 1289, "lines": [{"frequency_cm-1": 34, "symmetry": "Eg", "relative_intensity": null, "raman_active": true, "kinetic_energy": "Ag 81%, O 16%"}, {"frequency_cm-1": 47, "symmetry": "A1g", "relative_intensity": null, "raman_active": true, "kinetic_energy": "Ag 85%"}, {"frequency_cm-1": 47, "symmetry": "Eu (⊥ c)", "relative_intensity": 0, "raman_active": false, "kinetic_energy": "Ag 94%"}, {"frequency_cm-1": 47, "symmetry": "A2g", "relative_intensity": null, "raman_active": false, "kinetic_energy": "Ag 91%"}, {"frequency_cm-1": 51, "symmetry": "A2u (∥ c)", "relative_intensity": 0, "raman_active": false, "kinetic_energy": "Ag 91%"}, {"frequency_cm-1": 53, "symmetry": "Eg", "relative_intensity": null, "raman_active": true, "kinetic_energy": "Ag 90%"}, {"frequency_cm-1": 55, "symmetry": "A1u", "relative_intensity": null, "raman_active": false, "kinetic_energy": "Ag 91%"}, {"frequency_cm-1": 59, "symmetry": "Eg", "relative_intensity": null, "raman_active": true, "kinetic_energy": "Ag 96%"}, {"frequency_cm-1": 60, "symmetry": "Eu (⊥ c)", "relative_intensity": 0, "raman_active": false, "kinetic_energy": "Ag 98%"}, {"frequency_cm-1": 67, "symmetry": "A1g", "relative_intensity": null, "raman_active": true, "kinetic_energy": "Ag 99%"}, {"frequency_cm-1": 68, "symmetry": "A2g", "relative_intensity": null, "raman_active": false, "kinetic_energy": "Ag 84%"}, {"frequency_cm-1": 69, "symmetry": "A2u (∥ c)", "relative_intensity": 1, "raman_active": false, "kinetic_energy": "Ag 88%"}, {"frequency_cm-1": 70, "symmetry": "Eg", "relative_intensity": null, "raman_active": true, "kinetic_energy": "Ag 94%"}, {"frequency_cm-1": 86, "symmetry": "Eu (⊥ c)", "relative_intensity": 0, "raman_active": false, "kinetic_energy": "Ag 91%"}, {"frequency_cm-1": 89, "symmetry": "Eu (⊥ c)", "relative_intensity": 0, "raman_active": false, "kinetic_energy": "Ag 96%"}, {"frequency_cm-1": 98, "symmetry": "A1g", "relative_intensity": null, "raman_active": true, "kinetic_energy": "Ag 94%"}, {"frequency_cm-1": 98, "symmetry": "A1u", "relative_intensity": null, "raman_active": false, "kinetic_energy": "Ag 99%"}, {"frequency_cm-1": 99, "symmetry": "Eg", "relative_intensity": null, "raman_active": true, "kinetic_energy": "Ag 63%, O 36%"}, {"frequency_cm-1": 100, "symmetry": "A2g", "relative_intensity": null, "raman_active": false, "kinetic_energy": "O 67%, Ag 26%"}, {"frequency_cm-1": 104, "symmetry": "A1u", "relative_intensity": null, "raman_active": false, "kinetic_energy": "O 81%", "motion": "shifts BO₃ groups"}, {"frequency_cm-1": 106, "symmetry": "Eg", "relative_intensity": null, "raman_active": true, "kinetic_energy": "O 52%, Ag 46%"}, {"frequency_cm-1": 119, "symmetry": "Eu (⊥ c)", "relative_intensity": 3, "raman_active": false, "kinetic_energy": "Ag 59%, O 39%"}, {"frequency_cm-1": 122, "symmetry": "A2u (∥ c)", "relative_intensity": 6, "raman_active": false, "kinetic_energy": "O 75%, Ag 19%"}, {"frequency_cm-1": 128, "symmetry": "Eg", "relative_intensity": null, "raman_active": true, "kinetic_energy": "Ag 63%, O 35%"}, {"frequency_cm-1": 163, "symmetry": "A1g", "relative_intensity": null, "raman_active": true, "kinetic_energy": "O 87%", "motion": "shifts BO₃ groups"}, {"frequency_cm-1": 173, "symmetry": "Eu (⊥ c)", "relative_intensity": 0, "raman_active": false, "kinetic_energy": "O 89%"}, {"frequency_cm-1": 201, "symmetry": "A2g", "relative_intensity": null, "raman_active": false, "kinetic_energy": "Ag 99%"}, {"frequency_cm-1": 204, "symmetry": "A1u", "relative_intensity": null, "raman_active": false, "kinetic_energy": "Ag 99%"}, {"frequency_cm-1": 220, "symmetry": "Eu (⊥ c)", "relative_intensity": 3, "raman_active": false, "kinetic_energy": "O 53%, Ag 46%"}, {"frequency_cm-1": 229, "symmetry": "Eg", "relative_intensity": null, "raman_active": true, "kinetic_energy": "O 59%, Ag 40%"}, {"frequency_cm-1": 308, "symmetry": "Eg", "relative_intensity": null, "raman_active": true, "kinetic_energy": "O 82%, B 17%", "motion": "shifts BO₃ groups"}, {"frequency_cm-1": 323, "symmetry": "Eu (⊥ c)", "relative_intensity": 0, "raman_active": false, "kinetic_energy": "O 86%", "motion": "stretches Ag–O"}, {"frequency_cm-1": 353, "symmetry": "A1u", "relative_intensity": null, "raman_active": false, "kinetic_energy": "O 85%", "motion": "turns BO₃ groups"}, {"frequency_cm-1": 354, "symmetry": "A2g", "relative_intensity": null, "raman_active": false, "kinetic_energy": "O 86%", "motion": "turns BO₃ groups"}, {"frequency_cm-1": 399, "symmetry": "Eu (⊥ c)", "relative_intensity": 13, "raman_active": false, "kinetic_energy": "O 64%, Ag 22%", "motion": "stretches Ag–O"}, {"frequency_cm-1": 399, "symmetry": "Eg", "relative_intensity": null, "raman_active": true, "kinetic_energy": "O 64%, Ag 22%", "motion": "stretches Ag–O"}, {"frequency_cm-1": 435, "symmetry": "A2u (∥ c)", "relative_intensity": 3, "raman_active": false, "kinetic_energy": "O 66%, B 18%, Ag 17%", "motion": "stretches Ag–O"}, {"frequency_cm-1": 449, "symmetry": "A1g", "relative_intensity": null, "raman_active": true, "kinetic_energy": "O 67%, Ag 17%, B 17%", "motion": "stretches Ag–O"}, {"frequency_cm-1": 610, "symmetry": "Eg", "relative_intensity": null, "raman_active": true, "kinetic_energy": "O 94%", "motion": "bends BO₃ groups"}, {"frequency_cm-1": 611, "symmetry": "Eu (⊥ c)", "relative_intensity": 0, "raman_active": false, "kinetic_energy": "O 94%", "motion": "bends BO₃ groups"}, {"frequency_cm-1": 643, "symmetry": "Eg", "relative_intensity": null, "raman_active": true, "kinetic_energy": "O 91%", "motion": "bends BO₃ groups"}, {"frequency_cm-1": 646, "symmetry": "Eu (⊥ c)", "relative_intensity": 4, "raman_active": false, "kinetic_energy": "O 91%", "motion": "bends BO₃ groups"}, {"frequency_cm-1": 684, "symmetry": "A2u (∥ c)", "relative_intensity": 6, "raman_active": false, "kinetic_energy": "B 70%, O 29%", "motion": "bends BO₃ groups"}, {"frequency_cm-1": 697, "symmetry": "A2g", "relative_intensity": null, "raman_active": false, "kinetic_energy": "B 76%, O 24%", "motion": "bends BO₃ groups"}, {"frequency_cm-1": 699, "symmetry": "A1u", "relative_intensity": null, "raman_active": false, "kinetic_energy": "B 76%, O 24%", "motion": "bends BO₃ groups"}, {"frequency_cm-1": 720, "symmetry": "A1g", "relative_intensity": null, "raman_active": true, "kinetic_energy": "B 73%, O 27%", "motion": "bends BO₃ groups"}, {"frequency_cm-1": 926, "symmetry": "A2u (∥ c)", "relative_intensity": 0, "raman_active": false, "kinetic_energy": "O 100%", "motion": "stretches B–O symmetrically"}, {"frequency_cm-1": 934, "symmetry": "A1g", "relative_intensity": null, "raman_active": true, "kinetic_energy": "O 100%", "motion": "stretches B–O symmetrically"}, {"frequency_cm-1": 943, "symmetry": "A2g", "relative_intensity": null, "raman_active": false, "kinetic_energy": "O 99%", "motion": "stretches B–O symmetrically"}, {"frequency_cm-1": 944, "symmetry": "A1u", "relative_intensity": null, "raman_active": false, "kinetic_energy": "O 99%", "motion": "stretches B–O symmetrically"}, {"frequency_cm-1": 1216, "symmetry": "Eg", "relative_intensity": null, "raman_active": true, "kinetic_energy": "B 73%, O 27%", "motion": "stretches B–O antisymmetrically"}, {"frequency_cm-1": 1220, "symmetry": "Eu (⊥ c)", "relative_intensity": 100, "raman_active": false, "kinetic_energy": "B 74%, O 26%", "motion": "stretches B–O antisymmetrically"}, {"frequency_cm-1": 1238, "symmetry": "Eg", "relative_intensity": null, "raman_active": true, "kinetic_energy": "B 73%, O 27%", "motion": "stretches B–O antisymmetrically"}, {"frequency_cm-1": 1238, "symmetry": "Eu (⊥ c)", "relative_intensity": 34, "raman_active": false, "kinetic_energy": "B 73%, O 27%", "motion": "stretches B–O antisymmetrically"}]}, "structure": {"cell": {"a": 9.93, "c": 13.399}, "sites": [["Ag", "36f", 0.0025, 0.4945, 0.1232], ["B", "12c", 0, 0, 0.1252], ["O", "36f", 0.0093, 0.143, 0.1247]], "relaxed_in": "r²SCAN", "starting_structure": "a measured one from the Crystallography Open Database"}, "ground_state": {"method": "r²SCAN", "program": "dft", "energy_above_hull_meV_per_atom": 0, "magnetic_order": "none"}, "notes_on_the_results": {"notes": ["The Born charges, as means over directions and each element's atoms, are 1.18 for Ag, 2.13 for B and −1.89 for O. A line's dipole needn't follow from the mean Born charges, since their principal values run from 0.68 to 1.70 for Ag, from 0.25 to 3.07 for B and from −2.80 to −1.28 for O."]}, "run_times": {"this_property": ["r²SCAN DFPT Γ-point phonons, permittivity and Born charges with their ground state (28 atoms, 80 k-points, further k-points of its own for the field's response): 3.0 min on 16 vCPUs (AMD EPYC)."]}}